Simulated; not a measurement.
{"formula": "RbBeUS4", "space_group": "P2_1/m", "property": "electric field gradients and quadrupole couplings", "method": {"name": "r²SCAN", "program": "dft", "known_error": "In our tests on 74 crystals, none a known magnet or with a U, 83 quadrupole couplings lay typically 10% from the measured ones, but small ones can be far off, and in four salts with nearly degenerate d orbitals Fe's Mössbauer splittings were mostly 1.6 to 3 times too large."}, "notes": ["The gradients are for atoms at rest. Vzz is the tensor's principal value of largest size. A coupling is the size of eQVzz/h, for the isotope's tabulated quadrupole moment Q (Stone, IAEA, INDC(NDS)-0833, 2021). A site's number counts its element's sites in the structure's order.", "Spin–orbit coupling is left out, which can move the gradients at and beside U. In our tests it moved some heavy elements' by next to nothing, and Bi's in Bi₂Se₃ by over half.", "The gradients are those of the magnetic state, whose order, uneven filling of the orbitals or slight distortion can give a site a gradient or an asymmetry that the structure's symmetry forbids. Where it makes a site's atoms differ, the largest is given. An NQR line leaves out the hyperfine field of that order, which would split it.", "The remaining notes are on the crystal's structure and ground state.", "A partly filled 5f shell has several states in r²SCAN, and a calculation can end in one that is up to 0.1 eV per atom above the lowest, with another gap and another ranking of the magnetic orders.", "The ground state's moments on uranium are the spins alone, without the orbital moments that spin–orbit coupling brings. The real moments on uranium, and their order, may be quite different, or they may vanish.", "r²SCAN puts the filled 5f levels of uranium too high and the empty ones too low, so the real gap may be much wider than r²SCAN's.", "The ground state's two gaps alone don't show whether spin–orbit coupling has inverted the bands.", "r²SCAN can choose the wrong magnetic order, or give one to a crystal that really has none."], "caution": "Some of these results are doubtful; see the notes after them.", "structure": {"cell": {"a": 6.161, "b": 6.333, "c": 8.993, "beta": 109.42}, "sites": [["Rb", "2e", 0.2472, 0.25, 0.4462], ["Be", "2e", 0.719, 0.25, 0.8395], ["U", "2e", 0.258, 0.25, 0.9458], ["S", "2e", 0.912, 0.25, 0.6881], ["S", "2e", 0.9382, 0.25, 0.0736], ["S", "4f", 0.4879, 0.503, 0.8049]], "relaxed_in": "r²SCAN", "starting_structure": "a calculated one from the Alexandria database"}, "values": {"sites": {"Rb": {"Vzz_1e21_V_per_m2": 3.06, "asymmetry": 0.77, "Vzz_axis": "at 70° to its shortest bond (to S)", "isotope": "87Rb", "quadrupole_coupling_size_MHz": 9.87, "highest_NQR_line_MHz": 5.39}, "Be": {"Vzz_1e21_V_per_m2": -0.086, "asymmetry": 0.39, "isotope": "9Be", "quadrupole_coupling_size_MHz": 0.11, "highest_NQR_line_MHz": 0.057}, "U": {"Vzz_1e21_V_per_m2": null}, "S1": {"Vzz_1e21_V_per_m2": 3.13, "asymmetry": 0.17, "isotope": "33S", "quadrupole_coupling_size_MHz": 5.26, "highest_NQR_line_MHz": 2.64}, "S2": {"Vzz_1e21_V_per_m2": -2.66, "asymmetry": 0.91, "isotope": "33S", "quadrupole_coupling_size_MHz": 4.46, "highest_NQR_line_MHz": 2.52}, "S3": {"Vzz_1e21_V_per_m2": 2.83, "asymmetry": 0.6, "isotope": "33S", "quadrupole_coupling_size_MHz": 4.75, "highest_NQR_line_MHz": 2.51}}}, "ground_state": {"method": "r²SCAN", "program": "dft", "energy_above_hull_meV_per_atom": 75, "magnetic_order": "antiferromagnetic"}, "notes_on_the_results": {"notes": ["In 10²¹ V/m², Vzz comes out as +42.6 (asymmetry 0.30) at U. That isn't given as a value, since the f shell may be partly filled, and this calculation can't be relied on for which of its orbitals are filled.", "Where the asymmetry is near 1, Vzz's sign and axis say little."]}, "run_times": {"this_property": ["r²SCAN single point with electric field gradients (28 atoms, 60 k-points, spin-polarised): 3.3 min on 16 vCPUs (Intel Xeon)."]}}